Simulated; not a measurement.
{"material": "amorphous SiO₂/largely crystalline HfO₂ with an oxide layer of 75% Ca and 25% Na", "family": "dipole layers between amorphous silica and largely crystalline hafnia", "design": {"dopant": "Ca", "codopant": "Na", "share": 25}, "added_cations_1e14_per_cm2": {"Ca": 5.44, "Na": 1.81}, "method": "Learned potentials made this structure. NEP89 quenched the two films, and PET-MAD relaxed them, and then, with every mass set to 25 u, melted the middle of the stack at 5000 K, held it at 3200 K for 4.5 ps, cooled it to 1400 K in 9 ps and then to 100 K, and relaxed it. r²SCAN at 500 eV (PAW, Γ point, dipole correction) then relaxed it for up to 12 steps, towards 0.12 eV/Å. Atoms tagged 0 stayed where the potentials put them, and those tagged 2 moved as one body. The undoped stacks' and crystalline oxides' values were calculated beforehand in the DFT code, with the same PAW files. A threshold shift is the vacuum step of a blank, which is the same stack with a layer of HfO₂, less this stack's.", "check_against_measurements": "This method missed its check: for six elements, differences between mean shifts were 0.32 V off, where 0.25 was allowed and predicting no change gives 0.44. That supports a large change's direction, and not its size. The other quantities are unchecked. No measured shift was compared for Ca. No measured shift was compared for Na.", "limits": "There is no silicon channel, gate metal or fixed charge, and the layer was put at the interface by hand. The potentials have no explicit long-range electrostatics. PET-MAD's energies favour large dipoles more than r²SCAN's do, so it probably exaggerates differences between layers. The slab's free faces can set its gap. The melt's height is fixed by an assumed volume for each oxide, which the added thickness mostly repeats.", "note": "This is one small glass. Its step scatters from glass to glass by 0.6 to 1.2 V, depending on the layer, so only the mean of many is a prediction. A state's shares are as the DFT code divides it among the atoms, and another division would give other shares.", "zero_of_the_shifts": "The blank only adds HfO₂ to HfO₂, which should shift nothing, yet its vacuum step lies 0.26 ± 0.05 V from that of the stack with no layer, for an unknown cause. So the zero of these shifts is unsure by about that much, and those from the blank were mostly more negative than the measured ones.", "threshold_shift_of_all_cells_V": {"mean": -1.138, "standard_error": 0.086, "cells": 128, "mean_from_the_stack_with_no_layer": -0.874}, "r2SCAN": {"vacuum_step_hafnia_less_silica_eV": -2.729, "slab_gap_eV": 3.001, "highest_filled_state_shares": {"O": 0.94, "Si": 0.04, "Hf": 0.0, "Ca": 0.01, "Na": 0.0}, "lowest_empty_state_shares": {"O": 0.41, "Si": 0.0, "Hf": 0.59, "Ca": 0.0, "Na": 0.0}, "threshold_shift_V": 1.363, "largest_force_left_eV_per_angstrom": 0.067, "dopants": {"Ca": {"effective_coordination_number": 4.37, "oxygen_bond_angstrom": 2.319, "share_of_its_oxygens_on_Si": 0.76, "share_of_its_oxygens_on_Hf": 0.38}, "Na": {"effective_coordination_number": 5.15, "oxygen_bond_angstrom": 2.485, "share_of_its_oxygens_on_Si": 0.82, "share_of_its_oxygens_on_Hf": 0.45}}, "Si_O_Si_bridges": 38, "oxygens_on_one_Si": 20, "O_O_bonds": 0}, "structure_from_the_learned_potentials": {"cell_angstrom": [10.5, 10.5, 29.0], "elements": "O O O O O Si Si O Si Si Si Si O O O O O O Si O O O Si O Si Si O Si Si O O O O O O Si O O O O Si O O O O Si Si Si O O O Si Si Si O O O O O O O Si O O O Si O O Si Si O O Hf O O O Hf Hf O O O O Hf O O Hf O O Hf O Hf O O O Hf O O O O O Hf Hf O O O O O O O Hf O O O O O O O Hf Hf Hf Hf O O O O O Hf O O Hf Hf O O Hf Hf O O Hf Hf O Hf Hf O O O Ca Na O O O Ca O Ca O Ca Ca Na O Ca", "tags": "000111011101001011000011101100111010001100010100101011000010011110001111122112112121112111222211122221122222211211121122211122222212112112111221111111111111111", "positions_angstrom": [[0.65, 7.372, 8.864], [7.923, 1.244, 9.093], [8.606, 9.774, 6.08], [1.256, 1.754, 14.356], [5.158, 9.907, 12.638], [7.571, 7.068, 10.23], [7.054, 9.508, 6.522], [6.783, 8.238, 10.89], [8.213, 2.83, 9.45], [9.213, 9.304, 15.521], [3.577, 5.791, 7.455], [3.234, 8.112, 18.868], [9.646, 9.429, 8.388], [1.666, 3.479, 5.528], [0.164, 9.256, 10.933], [0.365, 2.667, 7.626], [2.231, 5.006, 11.293], [4.768, 4.785, 10.619], [6.63, 6.561, 7.258], [2.725, 1.775, 7.149], [2.504, 6.864, 6.856], [7.392, 6.573, 8.702], [2.219, 1.476, 10.352], [2.02, 4.015, 13.599], [6.282, 4.431, 11.07], [6.426, 0.661, 8.83], [5.786, 0.362, 10.274], [1.061, 2.749, 13.072], [10.016, 9.482, 6.819], [9.395, 3.806, 5.755], [9.445, 3.231, 10.322], [9.182, 7.307, 10.347], [8.453, 6.794, 17.885], [0.58, 0.2, 6.636], [6.767, 3.216, 10.16], [1.262, 1.297, 7.639], [8.175, 3.65, 8.068], [7.003, 2.709, 5.829], [6.418, 4.02, 12.638], [8.85, 9.39, 13.931], [0.353, 3.848, 6.479], [1.536, 0.612, 9.068], [5.041, 6.431, 7.546], [3.24, 0.342, 10.904], [3.737, 4.37, 6.709], [5.916, 2.559, 13.153], [5.783, 1.675, 6.138], [3.136, 2.977, 6.144], [7.373, 5.646, 11.06], [4.432, 2.27, 5.411], [1.404, 1.983, 11.677], [7.929, 3.869, 6.482], [3.234, 4.476, 10.145], [4.723, 0.458, 11.512], [6.676, 9.743, 8.095], [6.801, 7.912, 6.353], [5.627, 1.62, 7.772], [6.175, 0.134, 5.696], [7.899, 9.232, 16.481], [0.434, 5.36, 7.096], [0.163, 8.031, 6.403], [10.2, 8.458, 9.645], [4.874, 1.98, 12.056], [10.061, 3.289, 13.125], [0.726, 6.274, 12.912], [0.928, 6.899, 7.309], [2.892, 5.455, 8.886], [7.207, 5.324, 6.371], [4.579, 2.156, 15.64], [2.15, 5.522, 12.859], [2.937, 2.884, 9.836], [3.383, 6.294, 13.512], [9.86, 2.683, 18.232], [1.479, 0.115, 21.576], [10.223, 8.22, 23.586], [6.702, 6.244, 19.994], [6.489, 7.793, 17.258], [3.226, 1.532, 22.06], [2.029, 9.26, 14.453], [10.066, 4.08, 19.716], [6.727, 0.162, 23.531], [3.005, 1.298, 20.017], [10.224, 6.78, 22.063], [1.857, 8.458, 18.111], [3.171, 4.22, 19.634], [8.5, 5.465, 19.426], [4.974, 7.895, 21.772], [10.31, 1.192, 19.838], [1.452, 10.375, 19.382], [1.387, 3.271, 18.207], [4.975, 9.368, 23.161], [8.486, 5.366, 21.577], [3.225, 0.162, 23.532], [8.472, 7.892, 21.775], [3.3, 2.519, 18.48], [3.224, 9.303, 19.986], [1.947, 0.741, 17.666], [6.721, 8.221, 23.589], [4.975, 2.646, 21.769], [6.727, 5.411, 23.532], [4.975, 4.118, 23.16], [1.323, 5.005, 19.423], [10.153, 8.009, 15.909], [10.228, 5.411, 23.536], [3.225, 5.413, 23.534], [3.226, 8.222, 23.587], [8.486, 0.115, 21.577], [1.478, 5.365, 21.577], [10.227, 0.16, 23.534], [1.803, 0.292, 15.566], [4.65, 8.505, 18.177], [8.476, 2.644, 21.774], [5.267, 3.445, 18.804], [10.133, 9.249, 18.994], [1.044, 5.864, 17.61], [1.475, 7.893, 21.776], [9.923, 3.168, 16.366], [10.416, 7.517, 17.802], [3.224, 6.783, 22.062], [6.723, 6.782, 22.063], [1.476, 9.368, 23.162], [5.677, 7.932, 15.524], [7.974, 3.744, 18.435], [3.544, 3.084, 16.5], [4.98, 0.119, 21.576], [10.227, 2.971, 23.584], [8.476, 9.366, 23.162], [6.724, 2.972, 23.585], [1.478, 2.643, 21.772], [1.478, 4.117, 23.161], [8.517, 10.343, 19.461], [3.228, 2.971, 23.586], [6.899, 9.176, 19.078], [4.959, 5.325, 19.342], [6.724, 1.534, 22.061], [10.28, 6.588, 19.862], [8.448, 1.164, 17.969], [8.479, 4.117, 23.161], [5.149, 10.154, 19.539], [6.744, 1.135, 19.956], [6.637, 2.189, 18.118], [10.227, 1.53, 22.06], [4.976, 5.368, 21.575], [3.262, 6.69, 19.673], [4.848, 0.979, 18.168], [1.38, 4.12, 15.957], [5.045, 5.419, 14.934], [10.194, 0.096, 15.821], [4.914, 3.069, 14.345], [6.125, 2.012, 16.22], [7.48, 9.897, 12.076], [7.091, 1.528, 13.519], [0.399, 8.495, 13.013], [5.51, 6.018, 17.596], [9.119, 1.938, 14.666], [9.767, 4.984, 11.518], [6.283, 10.292, 15.071], [3.881, 0.727, 15.361], [4.064, 8.405, 13.954]]}, "structure_after_r2SCAN": {"cell_angstrom": [10.5, 10.5, 29.0], "elements": "O O O O O Si Si O Si Si Si Si O O O O O O Si O O O Si O Si Si O Si Si O O O O O O Si O O O O Si O O O O Si Si Si O O O Si Si Si O O O O O O O Si O O O Si O O Si Si O O Hf O O O Hf Hf O O O O Hf O O Hf O O Hf O Hf O O O Hf O O O O O Hf Hf O O O O O O O Hf O O O O O O O Hf Hf Hf Hf O O O O O Hf O O Hf Hf O O Hf Hf O O Hf Hf O Hf Hf O O O Ca Na O O O Ca O Ca O Ca Ca Na O Ca", "tags": "000111011101001011000011101100111010001100010100101011000010011110001111122112112121112111222211122221122222211211121122211122222212112112111221111111111111111", "positions_angstrom": [[0.65, 7.372, 8.864], [7.923, 1.244, 9.093], [8.606, 9.774, 6.08], [0.946, 1.697, 14.305], [5.073, 9.916, 12.612], [7.544, 7.068, 10.225], [7.054, 9.508, 6.522], [6.745, 8.242, 10.857], [8.231, 2.82, 9.441], [8.89, 9.211, 15.448], [3.577, 5.791, 7.455], [2.769, 7.917, 18.722], [9.646, 9.429, 8.388], [1.666, 3.479, 5.528], [0.138, 9.242, 10.936], [0.365, 2.667, 7.626], [2.167, 4.965, 11.264], [4.742, 4.754, 10.584], [6.63, 6.561, 7.258], [2.725, 1.775, 7.149], [2.504, 6.864, 6.856], [7.392, 6.573, 8.702], [2.167, 1.467, 10.346], [1.881, 3.94, 13.568], [6.246, 4.436, 11.081], [6.426, 0.661, 8.83], [5.756, 0.372, 10.268], [0.899, 2.71, 13.01], [10.016, 9.482, 6.819], [9.395, 3.806, 5.755], [9.504, 3.18, 10.264], [9.161, 7.303, 10.354], [8.005, 6.581, 17.725], [0.58, 0.2, 6.636], [6.826, 3.216, 10.231], [1.262, 1.297, 7.639], [8.175, 3.65, 8.068], [7.003, 2.709, 5.829], [6.251, 4.058, 12.669], [8.55, 9.367, 13.863], [0.353, 3.848, 6.479], [1.536, 0.612, 9.068], [5.041, 6.431, 7.546], [3.176, 0.317, 10.887], [3.737, 4.37, 6.709], [5.724, 2.586, 13.125], [5.783, 1.675, 6.138], [3.136, 2.977, 6.144], [7.332, 5.656, 11.075], [4.432, 2.27, 5.411], [1.319, 1.933, 11.66], [7.929, 3.869, 6.482], [3.202, 4.456, 10.13], [4.652, 0.46, 11.476], [6.676, 9.743, 8.095], [6.801, 7.912, 6.353], [5.627, 1.62, 7.772], [6.175, 0.134, 5.696], [7.592, 9.086, 16.431], [0.434, 5.36, 7.096], [0.163, 8.031, 6.403], [10.194, 8.456, 9.636], [4.755, 2.002, 11.974], [9.917, 3.297, 13.041], [0.591, 6.176, 12.88], [0.928, 6.899, 7.309], [2.892, 5.455, 8.886], [7.207, 5.324, 6.371], [4.204, 2.043, 15.489], [2.026, 5.45, 12.828], [2.888, 2.87, 9.838], [3.236, 6.254, 13.468], [9.402, 2.492, 18.072], [0.996, -0.127, 21.428], [9.741, 7.978, 23.438], [6.236, 6.038, 19.849], [6.088, 7.634, 17.146], [2.744, 1.29, 21.912], [1.706, 9.132, 14.373], [9.598, 3.872, 19.568], [6.245, -0.08, 23.383], [2.546, 1.086, 19.879], [9.742, 6.538, 21.915], [1.391, 8.267, 17.977], [2.709, 4.031, 19.481], [8.031, 5.257, 19.271], [4.492, 7.653, 21.625], [9.846, 0.977, 19.699], [0.993, 10.165, 19.238], [0.932, 3.067, 18.066], [4.493, 9.126, 23.013], [8.004, 5.124, 21.429], [2.743, -0.08, 23.384], [7.99, 7.65, 21.627], [2.849, 2.323, 18.342], [2.754, 9.088, 19.858], [1.568, 0.541, 17.552], [6.239, 7.979, 23.441], [4.493, 2.404, 21.621], [6.244, 5.169, 23.384], [4.493, 3.876, 23.012], [0.855, 4.796, 19.271], [9.796, 7.868, 15.76], [9.746, 5.169, 23.388], [2.743, 5.171, 23.386], [2.744, 7.98, 23.439], [8.004, -0.127, 21.429], [0.995, 5.123, 21.429], [9.745, -0.082, 23.386], [1.489, 0.171, 15.451], [4.183, 8.312, 18.037], [7.993, 2.402, 21.626], [4.817, 3.266, 18.679], [9.671, 9.034, 18.868], [0.592, 5.684, 17.471], [0.992, 7.651, 21.628], [9.484, 3.054, 16.242], [9.957, 7.327, 17.648], [2.742, 6.541, 21.914], [6.241, 6.54, 21.915], [0.993, 9.126, 23.014], [5.345, 7.854, 15.415], [7.516, 3.555, 18.289], [3.125, 2.894, 16.375], [4.498, -0.123, 21.428], [9.745, 2.729, 23.436], [7.994, 9.124, 23.014], [6.241, 2.73, 23.437], [0.996, 2.401, 21.624], [0.996, 3.875, 23.013], [8.06, 10.139, 19.292], [2.745, 2.729, 23.438], [6.428, 8.982, 18.934], [4.492, 5.146, 19.172], [6.242, 1.292, 21.913], [9.805, 6.374, 19.721], [7.99, 0.982, 17.836], [7.996, 3.875, 23.013], [4.665, 9.958, 19.386], [6.273, 0.915, 19.818], [6.184, 2.007, 18.005], [9.744, 1.288, 21.912], [4.494, 5.126, 21.427], [2.793, 6.495, 19.52], [4.392, 0.787, 18.03], [0.958, 3.989, 15.818], [4.847, 5.393, 14.813], [9.886, -0.014, 15.774], [4.64, 3.028, 14.278], [5.707, 1.824, 16.123], [7.369, 9.954, 11.966], [6.89, 1.552, 13.494], [0.093, 8.348, 12.965], [5.086, 5.85, 17.445], [8.924, 1.838, 14.47], [9.748, 4.986, 11.379], [6.039, 10.204, 14.909], [3.532, 0.616, 15.147], [3.798, 8.401, 13.808]]}, "run_times": ["melt and quench of 2 cells with the learned potential PET-MAD, 64 runs (159 atoms): 2,047 to 5,089 s each on 4 vCPUs (AMD EPYC, Intel Xeon).", "r²SCAN relaxation, 128 runs (159 atoms): 94 to 1,174 s each on 16 vCPUs (AMD EPYC, Intel Xeon).", "HSE06 single point, 4 runs (159 atoms): 416 to 817 s each on 16 vCPUs (AMD EPYC, Intel Xeon)."]}